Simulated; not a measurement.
{"formula": "BiCu3S3", "space_group": "P2_12_12_1", "property": "point defect", "of": {"defect": "interstitial H"}, "method": {"name": "r²SCAN supercell at one k-point, searched from several starting structures in PBEsol, corrected for its size, and set against HSE06's band edges", "program": "VASP 6.6.1, with our DFT code for the band edges and the permittivity, and pydefect 0.10.1 for the correction", "known_error": "Hydrogen's levels were 0.07 eV from measured ones on average in eight semiconductors; formation energies were 0.5 eV off for Schottky and Frenkel pairs, nearly all in halides, and a like calculation of neutral oxygen vacancies was 0.8 eV off."}, "notes": ["Charges from +1 to −1 were calculated, in a supercell of 56 atoms whose images lie 10.2 Å apart. There, at one mean-value k-point, away from Γ, VASP relaxed twelve defect structures with PBEsol, and then, with r²SCAN, the best at each charge that the defect held. A relaxation stops, often at its first step in the second functional, once it is predicted to gain under 4 meV more in the first or 8 meV in the second, and that gain is counted. One that runs out of steps may have up to 50 meV left. The size correction (after Kumagai and Oba) uses a static permittivity of 12.9 to 15.9 by axis.", "H₂ is taken as no richer than at 1000 K and 1 bar, and all else is at 0 K. Steam and hydrogen's other gaseous compounds are counted only as solids at 0 K, so in a crystal that hydrogen reduces easily the true formation energy is higher.", "Only its likeliest places were calculated, so a lower one may have been missed. Only the nearest neighbours are listed, so longer bonds may be left out.", "The remaining notes are on the crystal's structure and ground state.", "r²SCAN puts Cu's and Ag's filled d levels too high, so such a compound's gap is typically 0.6 to 1.1 eV too narrow, and can close.", "With spin–orbit coupling a gap in r²SCAN is usually too narrow, so it needn't be nearer the real one than the gap without."], "caution": "The crystal's structure or ground state is in some doubt; see the notes after the results.", "values": {"host_band_gap_eV": 1.71, "stable_charges": [1, -1], "transition_levels": [{"charges": "+1/-1", "above_valence_band_eV": 0.97, "below_conduction_band_eV": 0.74}], "formation_energy_with_fermi_level_at_valence_band_top_eV": {"+1": 0.77, "0": 2.04, "-1": 2.71}, "formation_energy_with_fermi_level_in_mid_gap_eV": 1.63, "growth_for_these_energies": {"favours_the_defect": "most", "chemical_potentials_from_elements_at_0_K_eV": {"H": -0.71}, "in_equilibrium_with": ["H₂ gas at 1000 K and 1 bar"]}}, "structure": {"cell": {"a": 6.659, "b": 7.73, "c": 10.46}, "sites": [["Bi", "4a", 0.1232, 0.1961, 0.263], ["Cu", "4a", 0.0256, 0.5599, 0.5417], ["Cu", "4a", 0.0645, 0.1734, 0.5962], ["Cu", "4a", 0.1282, 0.3637, 0.9145], ["S", "4a", 0.0932, 0.8088, 0.4271], ["S", "4a", 0.1019, 0.8271, 0.0585], ["S", "4a", 0.118, 0.5514, 0.7491]], "relaxed_in": "r²SCAN", "starting_structure": "a measured one from the Crystallography Open Database"}, "ground_state": {"method": "r²SCAN", "program": "our DFT code", "energy_above_hull_meV_per_atom": 12, "magnetic_order": "none"}, "notes_on_the_results": {"notes": ["Aligned by the mean electrostatic potential, HSE06's valence-band top lies 0.70 eV below r²SCAN's, and its conduction-band bottom level with r²SCAN's, whose gap is 1.00 eV with the supercell's settings. These values leave out spin–orbit coupling, which narrows the ground state's gap by 0.38 eV. Unless it is said below, a deep level stays put while those edges move, so its depth changes by that edge's shift.", "The level (+1/−1) takes more than one electron at once (negative U), and there the charge 0 lies 0.30 eV higher.", "At a charge of +1, it has 1 S at 1.35 Å, and one Cu atom has moved 1.1 Å off its site. At a charge of −1, it has 2 Bi at 1.87 to 2.10 Å, and one S atom has moved 0.7 Å away from it.", "The following capture's numbers are only for information, and aren't settled, since its level may in truth be shallow. At a charge of 0 the defect can capture an electron from the conduction-band bottom, which frees 1.04 eV. Its luminescence isn't settled, since with the atoms held the charge of −1 didn't stay on the defect, so these numbers are only for information. The atoms then rearrange, by 19.8 amu^½ Å in mass-weighted distance, and give 0.99 eV to phonons, so the emission peaks at 0.05 eV. An atom moves by 1.5 Å or more, so that distance is too long if a like site lies nearer. By the forces that set off that motion, the phonons' mean energy is 8 meV, and so the Huang–Rhys factor is 127. That makes the band 0.21 eV wide at half its height in the cold, and 0.53 eV at 300 K. The two states' parabolas cross 0.00 eV up, which is the classical barrier to capture without light. Any error in HSE06's gap passes into these energies. This capture is at the level (0/−1), 0.67 eV above the valence-band top and 1.04 eV below the conduction-band bottom. That isn't among the levels above, since the state at a charge of 0 misses being stable by 0.30 eV where it comes nearest. In that state, with one unpaired electron and 47% of the atoms' spin on one Bi, it has 1 S at 1.35 Å, and one Cu atom has moved 1.1 Å off its site.", "The remaining notes are on the crystal's structure and ground state.", "The ground state's band edges weren't searched for again with spin–orbit coupling, so its gap with that may be too wide."]}, "run_times": {"this_property": ["Our DFT code, r²SCAN single point (28 atoms, 24 k-points): 42 s on 4 vCPUs (AMD EPYC).", "Our DFT code, HSE06 single point with band energies (28 atoms, 36 k-points, bands at 4 k-points): 11 min on 32 vCPUs (Intel Xeon).", "Our DFT code, r²SCAN single point with band energies (28 atoms, 54 k-points, bands at 4 k-points): 18 s on 16 vCPUs (Intel Xeon).", "Our DFT code, r²SCAN DFPT Γ-point phonons, permittivity and Born charges with their ground state (28 atoms, 54 k-points, further k-points of its own for the field's response): 6.0 min on 16 vCPUs (AMD EPYC).", "pydefect, finite-size charge corrections, 14 runs: 2 to 3 s each on 4 vCPUs, summing to 30 s.", "Its runs, timed or not, include those on the perfect crystal, and any on an element, but not those behind its hull of competing phases."]}}